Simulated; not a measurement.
{"formula": "CdPSe2S", "space_group": "C2/m", "property": "one free layer's structure and bands, and the energy to peel it off the crystal", "method": {"name": "r²SCAN+rVV10, with HSE06 for the gap that is marked so", "program": "dft", "known_error": "In our tests its exfoliation energies lay within the wide scatter of measurements for three crystals and 35% under the one measurement for a fourth, the gaps of 11 monolayers were on average a fifth narrower than tunnelling spectra give on a substrate (which itself narrows them), and the ionisation energies of three dichalcogenides were within 0.15 eV of the usual values on a substrate, so that with the narrow gaps their affinities came out 0.4 to 0.6 eV too large, while wide-gap BN's ionisation energy was 1.5 eV too small. Those tests were all without HSE06."}, "notes": ["Here k is in the reciprocal vectors of the layer's cell.", "The layer's values leave out spin–orbit coupling.", "The shortest contact between the crystal's layers is Se–Se.", "The layer was relaxed with about 14 Å of vacuum between its images, keeping its symmetry, and wasn't tested for distortions or unstable vibrations. Its cell is converged to about 0.3% by its stress, with any steps made between relaxations in fixed cells.", "The space group and the ground state are the bulk crystal's, as are the sizes of the errors in the later notes, though their warnings about the method hold for the layer too.", "The remaining notes are on the crystal's structure and ground state.", "The gap in r²SCAN+rVV10 is typically 20 to 30% too narrow, by our tests."], "caution": "Some of these results are doubtful; see the notes after them.", "values": {"exfoliation_energy_meV_per_Å2": 16.0, "exfoliation_energy_meV_per_atom": 57, "layer_band_gap_eV": 2.06, "layer_gap_is_direct": false, "layer_least_direct_gap_eV": 2.45, "layer_valence_top_at": "a point near k = (0.31, 0.35)", "layer_conduction_bottom_at": "Γ", "layer_band_gap_hse06_eV": 2.6, "layer_ionisation_energy_eV": 6.04, "layer_electron_affinity_eV": 3.98, "layer_magnetic_order": "none", "layer_thickness_between_outermost_nuclei_Å": 3.59, "layer_strain_when_freed_percent": {"least": -0.2, "greatest": 0.1}, "layer_spacing_in_the_crystal_Å": 6.73, "shortest_contact_between_layers_Å": 3.81}, "structure": {"free_layer": {"layer_group_in_its_standard_setting": "c2/m11", "cell": {"a": 6.358, "b": 6.449, "gamma": 119.54}, "columns": ["element", "x", "y", "height_Å"], "atoms": [["Cd", 0.1669, 0.3338, 0.0], ["Cd", 0.8331, 0.6662, 0.0], ["P", 0.508, 0.0, -1.126], ["P", 0.492, 0.0, 1.126], ["Se", 0.1805, 0.6794, -1.793], ["Se", 0.5011, 0.3206, -1.793], ["Se", 0.4989, 0.6794, 1.793], ["Se", 0.8195, 0.3206, 1.793], ["S", 0.8158, 0.0, -1.645], ["S", 0.1842, 0.0, 1.645]], "relaxed_in": "r²SCAN+rVV10"}, "bulk_crystal": {"cell": {"a": 6.35, "b": 11.241, "c": 6.998, "beta": 105.96}, "sites": [["Cd", "4g", 0, 0.1674, 0], ["P", "4i", 0.4573, 0, 0.8326], ["Se", "8j", 0.2398, 0.3398, 0.2669], ["S", "4i", 0.2573, 0, 0.2435]], "relaxed_in": "r²SCAN+rVV10", "starting_structure": "a calculated one, made by putting other elements into a structure from the Materials Project or the Crystallography Open Database and relaxing it with the learned potential PET-OMat"}}, "ground_state": {"method": "r²SCAN+rVV10", "program": "dft", "energy_above_hull_meV_per_atom": 1, "magnetic_order": "none"}, "notes_on_the_results": {"notes": ["Where the edges lie is less sure than the gap, since other valleys may come close.", "In HSE06, by the DFT code, at the same positions and without spin–orbit coupling, the layer's gap is 2.60 eV, indirect by 0.37 eV. The crystal's gap in HSE06 is 2.29 eV."]}, "run_times": {"this_property": ["r²SCAN+rVV10 single point, 9 runs (10 atoms): from 12 s to 21 s (both of those: 4×4×4 k-mesh) on 4 vCPUs (Intel Xeon), summing to 2.3 min.", "r²SCAN+rVV10 relaxation in a fixed cell, 4 runs (10 atoms, 16 k-points, cell with vacuum): from 5 s (5 steps) to 8 s (7 steps) on 16 vCPUs, summing to 26 s.", "r²SCAN+rVV10 single point with band energies, 2 runs (10 atoms, 16 k-points, cell with vacuum): 5 s (bands at 21 k-points) and 13 s (bands at 68 k-points) on 16 vCPUs.", "r²SCAN+rVV10 single point with band energies (10 atoms, 16 k-points, bands at 17 k-points, cell with vacuum): 20 s on 4 vCPUs (Intel Xeon).", "HSE06 single point with band energies (10 atoms, 24 k-points, bands at 4 k-points, cell with vacuum): 15 s on 32 vCPUs (AMD EPYC).", "HSE06 single point with band energies (10 atoms, 36 k-points, bands at 4 k-points): 20 s on 16 vCPUs (Intel Xeon).", "Together these used 36 vCPU-minutes."]}}